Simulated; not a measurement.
{"title": "BH₃(g) → BH₂* + H*, at neighbouring atoms of two dimers in one row (bare Ge and bare Sn) on Ge(001)-2×1", "sort": "dissociative adsorption", "process": "epitaxy on Ge from the vapour, or its doping, pretreatment or contamination", "equation": "BH₃(g) → BH₂* + H*", "surface": "Ge(001)-2×1: rows of dimers, eight to a cell. It is clean. The site is neighbouring atoms of two dimers in one row (Ge and Sn), which are bare. In the equation, * marks a group on the surface.", "molecules": ["borane"], "series": [{"series": "dissociative adsorption, as the site's atoms change (reaction: BH₃(g) → BH₂* + H*; crystal: Ge; face: (001)-2×1; cover of the other sites: none; site: neighbouring atoms of two dimers in one row)", "what_changes": "the site's atoms", "here": "at neighbouring atoms of two dimers in one row (bare Ge and bare Sn)"}, {"series": "dissociative adsorption, as the reaction changes (crystal: Ge; face: (001)-2×1; cover of the other sites: none; at neighbouring atoms of two dimers in one row (bare Ge and bare Sn))", "what_changes": "the reaction", "here": "BH₃(g) → BH₂* + H*"}, {"series": "dissociative adsorption, as the site changes (reaction: BH₃(g) → BH₂* + H*; crystal: Ge; face: (001)-2×1; cover of the other sites: none; site's atoms: Ge and Sn)", "what_changes": "the site", "here": "at neighbouring atoms of two dimers in one row (bare Ge and bare Sn)"}], "method": {"slab": "The slab has 7 atomic layers, and was built at the bulk's r²SCAN+rVV10 lattice constants. Its lowest two layers are held, as is the underside's ending of H. The top's reconstruction and cover were chosen, and weren't tested against others. For this record DFT relaxed all but the 64 held atoms of the slab's 144 (SnGe₁₁₁H₃₂), in a periodic cell of 16.00 by 16.00 Å at 90° (2.56 nm²) that is 25 Å high.", "dft": "Plane-wave PAW DFT in our DFT code, with a cutoff of 510 eV (around which the plane waves fade out), the single k-point (0.25, 0.25), Gaussian smearing of 0.02 eV and a dipole correction. Each gas is one molecule in a box, at the same cutoff. Structures were converged on r²SCAN+rVV10's own forces, to 0.03 eV/Å unless a doubt says otherwise, by our optimiser, in which a learned potential only chooses the next point. Each energy is then a single point with a search for lower electronic states, magnetic ones included. The values in HSE06-D3(BJ), rev-vdW-DF2 and RPBE are such single points on r²SCAN+rVV10's structures, and not those methods' own minima or saddles. RPBE has no dispersion term, so can put a state that dispersion binds, as it does a large adsorbed molecule, far too high.", "search": "Paths were searched with the potential PET-MAD (PET-MAD-S 1.6, learned from r²SCAN without spin), with D3(BJ) added. From 2 choices of reacting atoms it relaxed 96 poses with the bonds half made, tried to climb from 3 of them to saddles, and drove the bonds from 10 other starts, and found 8 paths, repeats included. The choices were of these sorts: BH₂ goes to the Ge atom and H to the Sn atom; BH₂ goes to the Sn atom and H to the Ge atom. 3 of the lowest paths were then tried in DFT. The record gives one that runs downhill from the gas if there is one, and otherwise the lowest, preferring those without side reactions. Each saddle has a negative curvature in DFT, and was followed down on both sides. A lower path, or another reaction altogether, may exist. Any barrier between the gas and the path's start wasn't searched for in DFT.", "zero_point_terms": "They are harmonic, from the vibrations of 11 atoms at and around the reacting bonds, with all the others held. Each is for r²SCAN+rVV10's own states, and needn't suit a method whose value is between others.", "warnings": "The optimiser's points go through the program's interface for dynamics, which can warn of a trajectory's energy whenever the search jumps to an unrelated structure. A real change of electronic state at a given structure shows against its single point, and is then listed as a doubt."}, "known_errors": ["This sort of step missed our check against measurements. Against 3 measured activation energies of hydrides' and HCl's sticking on Si(001) and Ge(001), with zero-point terms added and the lowest of our mechanisms for each, r²SCAN+rVV10 was off by 0.33 eV on average (98% of their mean size), and too low in each. On the same structures the error was 0.26 eV (77%) in HSE06-D3(BJ), 0.21 eV (62%) in rev-vdW-DF2, 0.19 eV (57%) in RPBE. An apparent activation energy of sticking is only a rough measure of the saddle's energy from the gas.", "In 94 random steps of this kind, a second search with two to four times the tries found a path more than 0.1 eV lower, or one with no barrier, in 6, where barriers averaged 1.0 eV. Six slower ones hadn't ended, and neither search can find a mechanism that wasn't among its routes.", "On our structures, mostly of non-metals, VASP's single points repeated 133 of r²SCAN+rVV10's barriers to 0.008 eV on average (1% of their mean size), and 159 reaction energies to 0.012 eV (1%). A finer k-mesh moved such values by under 0.01 eV on average (under 1%), and by 0.17 eV at most.", "Energies are electronic ones, extrapolated to no smearing, with no zero-point, thermal or entropy terms and no spin–orbit coupling. They hold for this slab and coverage, and the slab's size wasn't varied for this case."], "reacting_bonds": {"site_and_mechanism": "BH₂ goes to the Ge atom and H to the Sn atom", "bonds_to_form": ["B145–Ge11", "H146–Sn15"], "bonds_to_break": ["B145–H146"]}, "outcome": "One saddle was found on the path.", "values": [{"quantity": "barrier", "definition": "The energy of the saddle less that of the adsorbed complex. The path itself starts 0.39 eV above the latter, and no barrier between those two was calculated.", "eV": {"r²SCAN+rVV10": 0.94, "HSE06-D3(BJ)": 0.96, "rev-vdW-DF2": 0.88, "RPBE": 0.9}, "agreement": "The slab's 3 methods with dispersion span 0.08 eV, or 9% of r²SCAN+rVV10's value.", "zero_point_term_to_add_eV": {"r²SCAN+rVV10": -0.09}}, {"quantity": "saddle's energy from the gas", "definition": "The energy of the saddle less that of the reactants apart. It's negative where the saddle lies below the gas's level.", "eV": {"r²SCAN+rVV10": -0.54, "HSE06-D3(BJ)": -0.49, "rev-vdW-DF2": -0.3, "RPBE": 0.03}, "agreement": "The slab's 3 methods with dispersion agree on the sign, and span 0.24 eV, or 44% of r²SCAN+rVV10's value.", "zero_point_term_to_add_eV": {"r²SCAN+rVV10": -0.01}}, {"quantity": "reverse barrier", "definition": "The energy of the saddle less that of the path's end.", "eV": {"r²SCAN+rVV10": 0.34, "HSE06-D3(BJ)": 0.34, "rev-vdW-DF2": 0.29, "RPBE": 0.23}, "agreement": "The slab's 3 methods with dispersion span 0.05 eV, or 15% of r²SCAN+rVV10's value.", "zero_point_term_to_add_eV": {"r²SCAN+rVV10": -0.04}}, {"quantity": "adsorption energy", "definition": "The energy of the adsorbed complex less that of the reactants apart. It's negative where the gas binds, before it reacts. Only places near the reacting sites were searched.", "eV": {"r²SCAN+rVV10": -1.48, "HSE06-D3(BJ)": -1.45, "rev-vdW-DF2": -1.19, "RPBE": -0.88}, "agreement": "The slab's 3 methods with dispersion agree on the sign, and span 0.29 eV, or 20% of r²SCAN+rVV10's value. RPBE, without dispersion, has the same sign as r²SCAN+rVV10.", "zero_point_term_to_add_eV": {"r²SCAN+rVV10": 0.08}}, {"quantity": "reaction energy", "definition": "The energy of the path's end less that of the reactants apart. It's negative where the step releases energy. The product is the minimum in which this path ends, and may not be the lowest.", "eV": {"r²SCAN+rVV10": -0.88, "HSE06-D3(BJ)": -0.83, "rev-vdW-DF2": -0.6, "RPBE": -0.21}, "agreement": "The slab's 3 methods with dispersion agree on the sign, and span 0.28 eV, or 32% of r²SCAN+rVV10's value. RPBE, without dispersion, has the same sign as r²SCAN+rVV10.", "zero_point_term_to_add_eV": {"r²SCAN+rVV10": 0.04}}, {"quantity": "reaction energy to the lowest product found", "definition": "The same equation's energy, to the lowest product of a separate search over sites and conformers, which a learned potential proposed and DFT relaxed. No path to that product was calculated. This case's series take this value. Its route or site, before it relaxed: BH₂ goes to the Ge atom and H to the Sn atom. In it Ge11 is bonded to B145, Ge27, Ge23 and Ge12; Sn15 is bonded to H146, Ge31, Ge27 and Ge16; B145 is bonded to H147, H148, Ge11 and Ge12; H146 is bonded to Sn15.", "eV": {"r²SCAN+rVV10": -1.35, "HSE06-D3(BJ)": -1.23, "rev-vdW-DF2": -1.07, "RPBE": -0.68}, "agreement": "The slab's 3 methods with dispersion agree on the sign, and span 0.28 eV, or 21% of r²SCAN+rVV10's value. RPBE, without dispersion, has the same sign as r²SCAN+rVV10."}], "rate_constants": {"about": "log₁₀ of rates in s⁻¹ over one saddle at one site, by harmonic transition-state theory. Each takes its method's energies, and r²SCAN+rVV10's quantum vibrations of the atoms that the zero-point terms cover, with those under 50 cm⁻¹ raised to that. The spread is that of the methods with dispersion. It isn't the whole error, since tunnelling, other paths, anharmonic motion and the other atoms' entropy are left out. None is given where a barrier is too low for the theory, or from a molecule that the method binds by under 3kT. They haven't been checked against measurements, and aren't rates of growth or etching.", "tables": [{"of": "From the gas over the saddle. It's for a free site and an ideal gas at 1 Torr, and holds while adsorbed molecules mostly desorb again. None is given where they would mostly fill the site.", "rates": [{"celsius": 300, "log10_per_second": {"r²SCAN+rVV10": null, "HSE06-D3(BJ)": null, "rev-vdW-DF2": 4.9, "RPBE": 2.0}}, {"celsius": 400, "log10_per_second": {"r²SCAN+rVV10": null, "HSE06-D3(BJ)": null, "rev-vdW-DF2": 4.6, "RPBE": 2.1}}, {"celsius": 500, "log10_per_second": {"r²SCAN+rVV10": null, "HSE06-D3(BJ)": null, "rev-vdW-DF2": 4.3, "RPBE": 2.2}}]}, {"of": "From the adsorbed complex over the saddle. The molecule can desorb instead, so this doesn't rank gases by how readily they react.", "rates": [{"celsius": 300, "log10_per_second": {"r²SCAN+rVV10": 5.4, "HSE06-D3(BJ)": 5.3, "rev-vdW-DF2": 5.9, "RPBE": 5.8}, "spread_in_decades": 0.6}, {"celsius": 400, "log10_per_second": {"r²SCAN+rVV10": 6.6, "HSE06-D3(BJ)": 6.5, "rev-vdW-DF2": 7.0, "RPBE": 6.9}, "spread_in_decades": 0.5}, {"celsius": 500, "log10_per_second": {"r²SCAN+rVV10": 7.5, "HSE06-D3(BJ)": 7.4, "rev-vdW-DF2": 7.9, "RPBE": 7.7}, "spread_in_decades": 0.5}]}, {"of": "Backwards from the path's end over the saddle.", "rates": [{"celsius": 300, "log10_per_second": {"r²SCAN+rVV10": 10.1, "HSE06-D3(BJ)": 10.0, "rev-vdW-DF2": 10.5, "RPBE": 11.0}, "spread_in_decades": 0.5}, {"celsius": 400, "log10_per_second": {"r²SCAN+rVV10": 10.5, "HSE06-D3(BJ)": 10.5, "rev-vdW-DF2": 10.8, "RPBE": 11.3}, "spread_in_decades": 0.3}, {"celsius": 500, "log10_per_second": {"r²SCAN+rVV10": 10.8, "HSE06-D3(BJ)": 10.8, "rev-vdW-DF2": 11.1, "RPBE": 11.5}, "spread_in_decades": 0.3}]}]}, "states": {"about": "All of these are r²SCAN+rVV10's, unless a key names another method. An atom's number is its place in the cell, and a bonded neighbour is any atom within about 1.3 times the sum of the covalent radii, which at a saddle can be a mere contact. Energies count from the surface before the step, with any arriving gas far away. An imaginary wavenumber is from DFT's curvature along a direction that the optimiser's model gave, so its size is a lower limit. Stiff vibrations are the harmonic ones above 1300 cm⁻¹, of the atoms around the reacting bonds alone. Bader's charges are left out where their basins were doubtful, and on a slab with covalent bonds between like atoms, where their signs can mislead. Löwdin's are on another scale, and are too positive by the electrons that their orbitals miss, as their mean shows. A slab's gap and edges are those of the whole thin slab at its k-points, surface states and underside included, so they aren't the material's own. Those points omit Γ, so they can overstate even the slab's gap, and serve only to compare states. Where a molecule has no bound empty level, its LUMO is a state of its box. The dipole is the whole cell's, and is positive where its positive end is on top.", "in_order": [{"state": "the surface before the step", "is": "a minimum", "bonded_neighbours_Å": {"Ge11": "Ge23 2.43, Ge27 2.43, Ge12 2.53", "Sn15": "Ge31 2.72, Ge27 2.72, Ge16 2.75"}, "loewdin_charges_e": {"Ge11": 0.2, "Sn15": 0.09, "mean of all atoms": 0.03}, "gap_eV": {"r²SCAN+rVV10": 0.73, "HSE06-D3(BJ)": 1.08}, "band_edges_from_the_vacuum_eV": {"r²SCAN+rVV10": {"highest_filled": -5.12, "lowest_empty": -4.38}, "HSE06-D3(BJ)": {"highest_filled": -5.21, "lowest_empty": -4.13}}, "dipole_e_Å": -0.07}, {"state": "the arriving gas", "is": "a molecule of BH₃", "lengths_Å": {"B145–H146": 1.19}, "stiff_vibrations_per_cm": [2560, 2691, 2692], "bonded_neighbours_Å": {"B145": "H147 1.19, H148 1.19, H146 1.19", "H146": "B145 1.19"}, "loewdin_charges_e": {"B145": 0.02, "H146": 0.06, "mean of all atoms": 0.05}, "homo_lumo_gap_eV": {"r²SCAN+rVV10": 6.27, "HSE06-D3(BJ)": 7.17}}, {"state": "the adsorbed complex", "is": "a minimum off the path, the lowest that was found with the gas whole, which may lie at another site", "energy_eV": -1.48, "lengths_Å": {"B145–H146": 1.2, "B145–Ge12": 2.11, "H148–Ge11": 1.72}, "stiff_vibrations_per_cm": [1478, 1512, 2525, 2629], "bonded_neighbours_Å": {"Ge11": "H148 1.72, B145 2.40, Ge23 2.45, Ge27 2.45, Ge12 2.50", "Ge12": "B145 2.11, Ge24 2.45, Ge28 2.45, Ge11 2.50", "B145": "H147 1.20, H146 1.20, H148 1.37, Ge12 2.11, Ge11 2.40", "H146": "B145 1.20", "H148": "B145 1.37, Ge11 1.72"}, "loewdin_charges_e": {"Ge11": 0.23, "Ge12": 0.11, "B145": -0.44, "H146": 0.07, "H148": 0.09, "mean of all atoms": 0.03}, "gap_eV": {"r²SCAN+rVV10": 0.75, "HSE06-D3(BJ)": 1.11}, "dipole_e_Å": -0.18, "other_bonds_since_the_reactants": "Ge11–H148 and Ge12–B145 formed"}, {"state": "the path's start", "is": "a minimum", "energy_eV": -1.09, "lengths_Å": {"B145–Ge11": 2.1, "H146–Sn15": 3.09, "B145–H146": 1.23}}, {"state": "the saddle", "is": "a saddle", "energy_eV": -0.54, "lengths_Å": {"B145–Ge11": 2.07, "H146–Sn15": 1.79, "B145–H146": 2.12}, "angles_deg": {"H146–B145–Ge11": 107, "B145–H146–Sn15": 123}, "imaginary_wavenumber_per_cm": 454, "stiff_vibrations_per_cm": [1564, 2583, 2692], "bonded_neighbours_Å": {"Ge11": "B145 2.07, Ge27 2.44, Ge23 2.47, Ge12 2.50", "Sn15": "H146 1.79, Ge27 2.61, Ge31 2.69, Ge16 2.75", "B145": "H148 1.19, H147 1.19, Ge11 2.07", "H146": "Sn15 1.79"}, "loewdin_charges_e": {"Ge11": 0.13, "Sn15": 0.33, "B145": -0.19, "H146": -0.08, "mean of all atoms": 0.03}, "gap_eV": {"r²SCAN+rVV10": 0.74, "HSE06-D3(BJ)": 1.09}, "dipole_e_Å": -0.1}, {"state": "the path's end", "is": "a minimum", "energy_eV": -0.88, "lengths_Å": {"B145–Ge11": 1.98, "H146–Sn15": 1.73, "B145–H146": 3.22}, "stiff_vibrations_per_cm": [1837, 2551, 2665], "bonded_neighbours_Å": {"Ge11": "B145 1.98, Ge23 2.42, Ge12 2.46, Ge27 2.66", "Sn15": "H146 1.73, Ge31 2.62, Ge27 2.66, Ge16 2.76", "B145": "H148 1.19, H147 1.20, Ge11 1.98, Ge27 2.35", "H146": "Sn15 1.73"}, "loewdin_charges_e": {"Ge11": 0.21, "Sn15": 0.37, "B145": -0.41, "H146": -0.09, "mean of all atoms": 0.03}, "gap_eV": {"r²SCAN+rVV10": 0.7, "HSE06-D3(BJ)": 1.03}, "dipole_e_Å": -0.18, "other_bonds_since_the_reactants": "Ge27–B145 formed"}]}, "structures": {"about": "Positions in Å of the reacting groups and the atoms that hold them, with the vacuum along +z. The slab is periodic in its plane, so two bonded atoms may be printed a cell apart. The minima and saddles are r²SCAN+rVV10's.", "the path's start": "Ge11 8.67 8.01 15.55; Ge12 11.10 7.99 14.90; Sn15 9.00 11.95 15.20; Ge16 11.66 11.97 15.84; Ge23 8.06 6.07 14.14; Ge27 8.07 9.83 14.01; Ge31 8.06 14.19 14.16; B145 8.08 8.72 17.43; H146 8.69 9.78 17.36; H147 6.88 8.84 17.27; H148 8.43 7.97 18.30", "the saddle": "Ge11 8.70 8.12 15.35; Ge12 11.16 8.02 14.90; Sn15 8.87 11.87 15.49; Ge16 11.60 11.96 15.83; Ge23 8.03 6.07 14.15; Ge27 8.12 9.97 13.86; Ge31 8.06 14.11 14.24; B145 8.03 8.96 17.12; H146 8.11 11.06 16.90; H147 6.85 9.05 17.22; H148 8.76 9.12 18.05", "the path's end": "Ge11 8.84 7.78 15.40; Ge12 11.23 8.01 14.89; Sn15 8.84 12.13 15.57; Ge16 11.58 12.04 15.85; Ge23 8.06 5.98 13.98; Ge27 8.03 10.01 14.19; Ge31 8.10 14.17 14.09; B145 7.76 9.15 16.35; H146 8.00 12.28 17.07; H147 6.57 9.01 16.39; H148 8.36 9.81 17.14"}, "run_times": ["relaxations with the learned potential PET-MAD and D3(BJ) (144 atoms): 47 s on 8 vCPUs (AMD EPYC).", "r²SCAN+rVV10 relaxation in our DFT code, with the learned potential PET-MAD choosing the steps, 11 runs (144 to 150 atoms): 139 to 1,104 s each on 16 vCPUs (AMD EPYC, Intel Xeon).", "r²SCAN+rVV10 single point in our DFT code, with a search for lower electronic states, 14 runs (144 to 148 atoms): 258 to 925 s each on 16 vCPUs (AMD EPYC, Intel Xeon).", "search for the step's paths with the learned potential PET-MAD and D3(BJ) (148 atoms): 2,077 s on 16 vCPUs (Intel Xeon).", "r²SCAN+rVV10 relaxation of a molecule in our DFT code, with the learned potential PET-MAD choosing the steps (4 atoms): 18 s on 8 vCPUs (AMD EPYC).", "r²SCAN+rVV10 single point of a molecule in our DFT code, with a search for lower electronic states (4 atoms): 20 s on 8 vCPUs (AMD EPYC).", "r²SCAN+rVV10 search for saddles and their ends in our DFT code, with the learned potential PET-MAD choosing the steps, 2 runs (148 atoms): 1,913 to 3,365 s each on 16 vCPUs (AMD EPYC).", "rev-vdW-DF2 single point of a molecule in our DFT code, with a search for lower electronic states (4 atoms): 9 s on 8 vCPUs (AMD EPYC).", "RPBE single point of a molecule in our DFT code, with a search for lower electronic states (4 atoms): 6 s on 8 vCPUs (AMD EPYC).", "HSE06-D3(BJ) single point of a molecule in our DFT code, with a search for lower electronic states (4 atoms): 12 s on 8 vCPUs (AMD EPYC).", "rev-vdW-DF2 single point in our DFT code, with a search for lower electronic states, 2 runs (144 to 148 atoms): 206 to 217 s each on 16 vCPUs (AMD EPYC).", "RPBE single point in our DFT code, with a search for lower electronic states, 2 runs (144 to 148 atoms): 146 to 198 s each on 16 vCPUs (AMD EPYC).", "HSE06-D3(BJ) single point in our DFT code, with a search for lower electronic states (144 atoms): 35 s on one H200.", "rev-vdW-DF2 single points on 3 structures in our DFT code, with a search for lower electronic states, 2 runs (148 atoms): 581 to 966 s each on 16 vCPUs (AMD EPYC).", "RPBE single points on 3 structures in our DFT code, with a search for lower electronic states, 2 runs (148 atoms): 651 to 947 s each on 16 vCPUs (AMD EPYC).", "HSE06-D3(BJ) single points on 3 structures in our DFT code, with a search for lower electronic states (148 atoms): 110 s on one H200.", "r²SCAN+rVV10 force constants by finite differences in our DFT code, 6 runs (144 to 148 atoms): 1,896 to 3,435 s each on 16 vCPUs (AMD EPYC, Intel Xeon).", "r²SCAN+rVV10 force constants by finite differences in our DFT code (4 atoms): 39 s on 8 vCPUs (AMD EPYC).", "HSE06-D3(BJ) single points on 3 structures in our DFT code, with a search for lower electronic states (148 atoms): 126 s on one H100.", "search for the lowest product with the learned potential PET-MAD and D3(BJ) (148 atoms): 449 s on 16 vCPUs (AMD EPYC).", "a run of our DFT code that needed more memory (148 atoms): 532 s on 16 vCPUs (AMD EPYC).", "HSE06-D3(BJ) single point in our DFT code, with a search for lower electronic states (148 atoms): 1,020 s on 32 vCPUs (AMD EPYC)."]}